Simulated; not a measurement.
{"formula": "Ag2SnSeS2", "space_group": "Cmc2_1", "property": "Seebeck coefficient against doping and temperature", "of": {"carriers": "electrons"}, "method": {"name": "Boltzmann equation at a constant relaxation time, on r²SCAN's bands with spin–orbit coupling and without rVV10", "program": "The DFT code and BoltzTraP2 26.3.1", "known_error": "In our tests on 18 doped crystals with gaps under 1 eV in r²SCAN, it missed 76 measured coefficients by 24 μV/K in the median, and nine in ten by under 100."}, "notes": ["BoltzTraP2 interpolated the bands from 200 k-points that symmetry leaves distinct, and misses further points near the edges by about 1 meV.", "The undoped values hang on the gap, and the coefficient above all on the assumption that electrons and holes have the same relaxation time. At 300 K they hold only for a perfect crystal, since a real one's defects can outnumber so few carriers. At 300 K the coefficient can be tens of μV/K off, since the sums count no state over 18 kT from the Fermi level.", "Each mass is that of one parabolic band with as many electrons and the same conductivity or Seebeck coefficient. Those are of the electrons alone, and count the undoped crystal's own among them.", "The values without an axis are for grains of all orientations side by side.", "While one sign of carrier conducts, the coefficient depends on how the relaxation time changes with energy, and not on its length. The second set of values has scattering in proportion to the density of states, which in doped crystals missed measurements by more, nearly always falling short, and sometimes had the wrong sign.", "The highest power factor is sought among the dopings of 10¹⁷ to 10²¹ per cm³ that give the coefficient the carriers' own sign, and leave the Fermi level within 0.5 eV of the gap.", "Doping only moves the Fermi level in the static crystal's bands, which is crude at 10²¹ per cm³. Phonon drag and polarons are left out, and whether the crystal can be so doped or so heated isn't calculated.", "The remaining notes are on the crystal's structure and ground state.", "r²SCAN+rVV10 puts Cu's and Ag's filled d levels too high, so such a compound's gap is typically 0.6 to 1.1 eV too narrow, and can close."], "caution": "Some of these results are doubtful; see the notes after them.", "values": {"net_doping_per_cm3": [1e+18, 1e+19, 1e+20, 1e+21], "seebeck_coefficient_microvolt_per_K": {"300 K": [-210, -75, -25, null], "600 K": [-285, -139, -50, null], "900 K": [-196, -179, -76, null]}, "seebeck_coefficient_with_scattering_by_density_of_states_microvolt_per_K": {"300 K": [-152, -30, 3, null], "600 K": [-227, -72, 4, null], "900 K": [-184, -108, -1, null]}, "seebeck_coefficient_by_axis_microvolt_per_K": {"a": {"300 K": [-212, -75, -24, null], "600 K": [-294, -140, -48, null], "900 K": [-236, -184, -72, null]}, "b": {"300 K": [-211, -75, -25, null], "600 K": [-284, -140, -50, null], "900 K": [-189, -179, -75, null]}, "c": {"300 K": [-209, -74, -26, null], "600 K": [-281, -139, -51, null], "900 K": [-178, -177, -78, null]}}, "conductivity_over_relaxation_time_1e18_per_ohm_m_s": {"300 K": [0.24, 1.9, 10, null], "600 K": [0.22, 1.7, 9.7, null], "900 K": [0.65, 1.6, 9.0, null]}, "conductivity_over_relaxation_time_by_axis_1e18_per_ohm_m_s": {"a": {"300 K": [0.19, 1.5, 8.0, null], "600 K": [0.18, 1.4, 7.7, null], "900 K": [0.5, 1.3, 7.2, null]}, "b": {"300 K": [0.21, 1.7, 9.0, null], "600 K": [0.2, 1.5, 8.7, null], "900 K": [0.59, 1.4, 8.1, null]}, "c": {"300 K": [0.31, 2.4, 13, null], "600 K": [0.29, 2.2, 13, null], "900 K": [0.87, 2.1, 12, null]}}, "undoped_seebeck_coefficient_microvolt_per_K": {"300 K": -602, "600 K": -284, "900 K": -186}, "undoped_seebeck_coefficient_with_scattering_by_density_of_states_microvolt_per_K": {"300 K": -699, "600 K": -315, "900 K": -195}, "undoped_seebeck_coefficient_by_axis_microvolt_per_K": {"a": {"300 K": -690, "600 K": -343, "900 K": -238}, "b": {"300 K": -595, "600 K": -273, "900 K": -177}, "c": {"300 K": -558, "600 K": -258, "900 K": -163}}, "undoped_conductivity_over_relaxation_time_1e18_per_ohm_m_s": {"300 K": 0.00038, "600 K": 0.085, "900 K": 0.58}, "undoped_conductivity_over_relaxation_time_by_axis_1e18_per_ohm_m_s": {"a": {"300 K": 0.00029, "600 K": 0.064, "900 K": 0.44}, "b": {"300 K": 0.00034, "600 K": 0.077, "900 K": 0.53}, "c": {"300 K": 0.00052, "600 K": 0.11, "900 K": 0.78}}, "undoped_carriers_of_each_sign_per_cm3": {"300 K": 1400000000000000.0, "600 K": 3.9e+17, "900 K": 3.3e+18}, "fermi_level_above_the_conduction_band_bottom_eV": {"300 K": [0.01, 0.13, 0.43, null], "600 K": [-0.04, 0.11, 0.41, null], "900 K": [-0.03, 0.07, 0.39, null]}, "conductivity_mass_in_electron_masses": {"300 K": [0.12, 0.15, 0.28, null], "600 K": [0.14, 0.17, 0.29, null], "900 K": [0.18, 0.19, 0.31, null]}, "seebeck_mass_in_electron_masses": {"300 K": [0.1, 0.12, 0.18, null], "600 K": [0.12, 0.13, 0.18, null], "900 K": [0.13, 0.14, 0.19, null]}, "highest_power_factor_over_relaxation_time_1e10_W_per_m_K2_s": {"300 K": 1.2, "600 K": 3.3, "900 K": 5.9}, "doping_at_that_power_factor_per_cm3": {"300 K": 3e+18, "600 K": 1e+19, "900 K": 3e+19}, "seebeck_coefficient_at_that_power_factor_microvolt_per_K": {"300 K": -133, "600 K": -133, "900 K": -126}, "gap_of_these_bands_eV": 0.44}, "structure": {"cell": {"a": 12.276, "b": 7.176, "c": 6.844}, "sites": [["Ag", "8b", 0.174, 0.1447, 0], ["Sn", "4a", 0, 0.3287, 0.4623], ["Se", "4a", 0, 0.3275, 0.8449], ["S", "8b", 0.164, 0.1797, 0.3644]], "relaxed_in": "r²SCAN+rVV10", "starting_structure": "a calculated one from the Alexandria database"}, "ground_state": {"method": "r²SCAN+rVV10", "program": "dft", "energy_above_hull_meV_per_atom": 40, "magnetic_order": "none"}, "notes_on_the_results": {"notes": ["The undoped crystal's own electrons and holes change the coefficient by 10 μV/K or more up to 10¹⁸ per cm³ at 600 K and up to 10¹⁹ at 900 K, and the second set's often at heavier doping and lower temperature too. Those values hang on the gap, and on giving electrons and holes the same relaxation time. r²SCAN usually makes a gap too narrow. HSE06 gives these bands a gap of 1.04 eV.", "The bands have a gap of 0.44 eV, against a gap of 0.46 eV without spin–orbit coupling.", "Within 0.3 eV of their bottom, the conduction bands have minima at Γ (one valley).", "A null Seebeck coefficient at one doping is where the Fermi level would lie over 0.5 eV beyond the gap, which wasn't calculated."]}, "run_times": {"this_property": ["r²SCAN single point, 2 runs (12 atoms): 15 s (36 k-points) and 34 s (128 k-points) on 4 vCPUs (AMD EPYC).", "r²SCAN single point with band energies (12 atoms, 96 k-points, bands at 92 k-points): 16 s on 16 vCPUs (AMD EPYC).", "r²SCAN single point with band energies (12 atoms, 96 k-points, bands at 4 k-points): 20 s on 4 vCPUs (AMD EPYC).", "r²SCAN+SOC single point with band energies, 4 runs (12 atoms, 72 k-points): from 32 s (bands at 25 k-points) to 86 s (bands at 105 k-points) on 16 vCPUs (AMD EPYC), summing to 4.0 min.", "BoltzTraP2, band interpolation and Boltzmann transport (12 atoms, 16 bands, 200 irreducible k-points): 11 s on 4 vCPUs (AMD EPYC).", "BoltzTraP2, band interpolation and search for valleys (12 atoms, 16 bands, 200 irreducible k-points): 8 s on 4 vCPUs (AMD EPYC).", "Together these used 74 vCPU-minutes."]}}